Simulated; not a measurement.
{"material": "amorphous Ta₆₅Zr₂₇Si₈ oxide", "family": "amorphous high-κ oxides", "design": {"base": "Ta", "second": "Zr", "second_percent": 27, "third": "Si", "third_percent": 8, "fourth": null, "fourth_percent": 0, "nitrogen": 0}, "nominal_atomic_percent": {"O": 69.92, "Si": 2.41, "Ta": 19.55, "Zr": 8.12}, "method": "One cell of this glass, which learned potentials quenched from the melt and DFT then relaxed. One cell's values scatter about the glass's. Springs kept the hot anions from pairing. So fast a quench leaves more disorder than a real glass has, and the composition may really crystallise or unmix. VASP then calculated the cells in r²SCAN+rVV10 at one k-point, without spin. A cell counts as relaxed if no force is over 0.15 eV/Å. A learned potential proposes how the ions follow a strain or a field, and directions in which it slides are pinned. That can leave one cell's modulus a fifth too high. The moduli are Voigt's averages, an upper bound. Neighbours are counted within 1.32 times the cation's usual distance to its three nearest anions, and their means are over the cations. The mean bond length averages each kind of bond's median. The formation energy is from the elements' crystals and molecules, whose runs had their own cutoff and k-meshes, with no correction. The electrons' responses are plain r²SCAN's. The spectrum is of independent electrons on a finer mesh, with the empty bands raised by HSE06's shift. Tauc's line is fitted where α is 30,000 to 200,000 per cm, and no gap is given where it ends well below the cells' lowest transitions. The index is at 633 nm, from ε∞ in a finite field, with that spectrum's dispersion.", "check_against_measurements": {"summary": "Against measurements on dense films and bulk glasses of oxides and oxynitrides, this method's mean error, and its root-mean-square error in a change, were: density 1% low and 5% (45 cases); Young's modulus 18% low and 21% (29 cases); index 1% high and 3% (34 cases); dielectric constant κ 3% low and 37% (76 cases); Tauc gap 13% low and 23% (31 cases, and 1 with no value). Over amorphous materials of all sorts, they were 1% high and 2% for 50 bond lengths, and 1% high and 13% for 53 coordination numbers. No formation energy or thermal conductivity was compared.", "properties": {"density": {"bar": "met", "least_change_taken_as_resolved": "12%"}, "Young's modulus": {"bar": "missed, with an error in a change of 21% (23% among films), against a bar of 11% and 64% for predicting no change", "least_change_taken_as_resolved": "26%"}, "refractive index": {"bar": "missed, with an error in a change of 4.1% among films, against a bar of 3.5% and 19% for predicting no change", "least_change_taken_as_resolved": "7%"}, "dielectric constant κ": {"bar": "missed, with an error in a change of 37% (45% among films), against a bar of 15% and 90% for predicting no change", "least_change_taken_as_resolved": "57%"}, "Tauc gap": {"bar": "missed, with an error in a change of 23%, against a bar of 9% and 39% for predicting no change", "least_change_taken_as_resolved": "26%"}, "mean bond length": {"bar": "missed, with an error in a change of 2.7% among films, against a bar of 2% and 22% for predicting no change", "least_change_taken_as_resolved": "4%"}, "mean coordination number": {"bar": "missed, with an error in a change of 13% (15% among films), against a bar of 10% and 69% for predicting no change", "least_change_taken_as_resolved": "17%"}}}, "atoms_in_the_cell": {"O": 72, "Si": 3, "Ta": 20, "Zr": 8}, "density_g_per_cm3": 6.864, "youngs_modulus_gpa": 113.949, "mean_coordination": 5.903, "mean_bond_length_angstrom": 2.002, "formation_energy_ev_per_atom": -3.157, "static_dielectric_constant": 18.36, "refractive_index": 2.102, "tauc_gap_ev": 4.62, "bulk_modulus_gpa": 93.274, "shear_modulus_gpa": 43.948, "electronic_dielectric_constant": 4.25, "hse06_gap_between_levels_at_gamma_ev": 4.472, "failures": [], "structure_from_the_learned_potential": {"cubic_cell_side_angstrom": 11.098, "positions_angstrom": {"O": [[5.416, 10.882, 1.202], [1.418, 2.639, 10.86], [5.997, 6.238, 9.296], [7.75, 1.895, 1.131], [7.856, 7.939, 7.883], [10.438, 4.277, 2.683], [3.88, 5.779, 3.785], [10.593, 0.575, 4.531], [2.311, 7.783, 9.735], [1.221, 10.26, 10.198], [4.831, 9.893, 3.486], [10.266, 9.061, 2.043], [3.836, 3.477, 4.619], [8.293, 5.078, 7.942], [8.588, 6.589, 10.402], [9.803, 1.109, 10.6], [5.918, 9.178, 9.365], [3.227, 9.75, 8.451], [4.074, 6.117, 11.007], [2.561, 8.251, 1.943], [3.822, 6.443, 7.818], [1.55, 2.063, 4.067], [10.021, 10.324, 7.949], [2.269, 4.971, 9.633], [8.504, 1.988, 3.672], [8.051, 7.54, 2.507], [1.593, 6.062, 1.319], [10.8, 6.378, 9.16], [5.024, 0.904, 6.768], [1.487, 4.548, 4.747], [0.931, 10.415, 6.066], [4.535, 4.077, 7.528], [11.026, 6.882, 3.897], [0.008, 2.485, 6.091], [0.276, 1.23, 8.4], [4.4, 8.952, 6.291], [1.1, 9.03, 3.81], [8.558, 3.329, 10.159], [3.212, 0.087, 5.038], [2.506, 7.151, 5.723], [3.713, 9.728, 10.967], [9.634, 9.078, 5.613], [5.074, 8.046, 1.867], [9.631, 4.355, 5.12], [6.975, 10.239, 6.489], [7.534, 10.453, 2.556], [5.766, 2.651, 2.921], [7.356, 0.611, 10.145], [7.041, 3.021, 5.647], [10.036, 6.528, 1.66], [2.324, 3.76, 2.31], [10.689, 3.982, 8.22], [9.536, 9.414, 10.437], [2.471, 10.97, 2.297], [1.184, 8.336, 7.482], [5.404, 5.172, 1.926], [0.23, 7.873, 0.239], [10.91, 4.688, 10.94], [7.409, 4.879, 3.721], [10.94, 6.317, 6.423], [6.309, 0.643, 4.592], [5.615, 5.352, 5.516], [1.94, 4.377, 7.164], [6.687, 2.134, 8.094], [4.758, 3.486, 9.912], [7.319, 8.561, 0.32], [8.302, 6.746, 5.368], [11.07, 2.026, 2.005], [6.689, 8.569, 4.549], [2.869, 1.995, 8.138], [4.696, 0.855, 9.665], [8.867, 1.047, 6.545]], "Si": [[2.556, 9.413, 9.865], [2.37, 3.426, 3.912], [8.344, 1.81, 10.744]], "Ta": [[10.715, 0.594, 6.627], [3.776, 9.801, 1.855], [7.033, 1.323, 6.424], [7.936, 8.611, 6.07], [9.415, 4.929, 9.429], [7.081, 1.288, 2.819], [4.258, 5.214, 9.41], [10.576, 10.764, 9.652], [0.595, 7.764, 2.295], [7.087, 7.664, 9.575], [6.658, 8.808, 2.703], [5.766, 10.745, 10.437], [1.046, 6.371, 10.418], [9.219, 8.077, 0.773], [3.025, 8.119, 7.385], [0.209, 4.537, 6.37], [5.52, 4.444, 3.595], [0.682, 3.539, 1.271], [4.72, 2.315, 8.283], [4.865, 10.544, 5.396]], "Zr": [[1.379, 2.978, 8.904], [3.718, 6.387, 1.863], [10.392, 2.575, 3.997], [9.248, 5.824, 3.442], [1.405, 11.075, 4.104], [3.492, 5.288, 5.921], [7.554, 4.941, 6.007], [0.434, 8.158, 5.626]]}}, "structure_relaxed_by_dft": {"cubic_cell_side_angstrom": 11.055, "positions_angstrom": {"O": [[5.519, 10.528, 1.239], [1.462, 2.73, 10.825], [5.98, 6.138, 9.29], [7.662, 1.931, 1.11], [7.803, 7.864, 7.796], [10.366, 4.313, 2.642], [3.863, 5.738, 3.848], [10.586, 0.587, 4.494], [2.319, 7.791, 9.655], [1.21, 10.252, 10.171], [4.773, 9.826, 3.451], [10.205, 9.074, 2.029], [3.83, 3.46, 4.704], [8.249, 5.078, 7.91], [8.545, 6.591, 10.367], [9.794, 1.129, 10.634], [5.835, 9.073, 9.225], [3.187, 9.786, 8.375], [3.999, 6.096, 10.978], [2.505, 8.104, 1.928], [3.824, 6.418, 7.822], [1.635, 2.012, 4.06], [9.932, 10.332, 7.902], [2.236, 4.968, 9.548], [8.533, 2.07, 3.661], [7.949, 7.589, 2.443], [1.502, 5.911, 1.296], [10.749, 6.386, 9.094], [5.011, 0.87, 6.767], [1.366, 4.469, 4.672], [0.937, 10.371, 6.051], [4.524, 4.029, 7.561], [10.932, 6.85, 3.882], [0.042, 2.488, 6.073], [0.259, 1.243, 8.378], [4.452, 8.85, 6.309], [1.076, 8.979, 3.793], [8.511, 3.309, 10.089], [3.247, 11.049, 5.048], [2.491, 7.137, 5.728], [3.705, 9.683, 10.912], [9.596, 9.086, 5.558], [5.014, 7.919, 1.887], [9.57, 4.347, 5.12], [6.973, 10.231, 6.524], [7.618, 10.491, 2.552], [5.699, 2.59, 2.952], [7.401, 0.535, 10.096], [6.889, 3.042, 5.578], [9.953, 6.548, 1.623], [2.428, 3.8, 2.336], [10.641, 3.982, 8.183], [9.502, 9.379, 10.36], [2.436, 10.847, 2.254], [1.147, 8.325, 7.474], [5.326, 5.043, 1.942], [0.252, 7.866, 0.242], [10.835, 4.707, 10.869], [7.362, 4.859, 3.69], [10.849, 6.32, 6.411], [6.322, 0.613, 4.576], [5.618, 5.364, 5.553], [1.946, 4.35, 7.1], [6.676, 2.148, 8.091], [4.692, 3.421, 9.942], [7.241, 8.633, 0.242], [8.231, 6.75, 5.289], [0.089, 2.112, 2.019], [6.647, 8.71, 4.496], [2.855, 1.934, 8.131], [4.772, 0.797, 9.702], [8.833, 1.132, 6.456]], "Si": [[2.544, 9.429, 9.797], [2.397, 3.406, 3.928], [8.311, 1.797, 10.705]], "Ta": [[10.666, 0.6, 6.574], [3.716, 9.635, 1.824], [6.991, 1.348, 6.399], [7.899, 8.602, 6.0], [9.371, 4.921, 9.406], [7.116, 1.322, 2.842], [4.237, 5.153, 9.397], [10.535, 10.776, 9.6], [0.539, 7.74, 2.293], [7.049, 7.598, 9.483], [6.574, 8.906, 2.592], [5.835, 10.566, 10.399], [1.04, 6.377, 10.345], [9.152, 8.108, 0.747], [3.004, 8.094, 7.391], [0.189, 4.538, 6.334], [5.495, 4.374, 3.645], [0.752, 3.658, 1.269], [4.706, 2.236, 8.312], [4.925, 10.42, 5.381]], "Zr": [[1.385, 2.983, 8.851], [3.668, 6.234, 1.888], [10.442, 2.604, 3.961], [9.158, 5.828, 3.387], [1.46, 11.012, 4.099], [3.537, 5.284, 5.963], [7.56, 4.923, 5.99], [0.422, 8.126, 5.626]]}}, "run_times": ["melt and quench on the learned potential PET-MAD-S 1.6 (with VASP's single points, to correct its pressure), 6 runs (100 to 103 atoms): 6,705 to 8,490 s each on 4 vCPUs (AMD EPYC, Intel Xeon).", "r²SCAN+rVV10 relaxation in VASP, 6 runs (100 to 103 atoms): 458 to 1,474 s each on 16 vCPUs (AMD EPYC, Intel Xeon).", "r²SCAN response to a field in VASP, 4 runs (100 to 103 atoms): 1,286 to 2,913 s each on 16 vCPUs (AMD EPYC, Intel Xeon).", "r²SCAN+rVV10 force constants in VASP, 4 runs (100 to 103 atoms): 484 to 1,013 s each on 16 vCPUs (AMD EPYC, Intel Xeon).", "r²SCAN+rVV10 elastic constants in VASP, 6 runs (100 to 103 atoms): 869 to 1,639 s each on 16 vCPUs (AMD EPYC, Intel Xeon).", "HSE06 levels in VASP, 4 runs (100 to 103 atoms): 183 to 316 s each on 16 vCPUs (AMD EPYC, Intel Xeon).", "r²SCAN optical spectrum in VASP, 4 runs (100 to 103 atoms): 562 to 920 s each on 16 vCPUs (AMD EPYC, Intel Xeon)."]}